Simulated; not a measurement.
{"formula": "Pt2Ge3", "space_group": "R-3c", "property": "relaxed structure and formation energy", "method": {"name": "r²SCAN", "program": "our DFT code", "known_error": "On alloys and other crystals with few anions or none in our tests, it missed measured formation enthalpies by 0.05 eV per atom and volumes by 1.5% on average. Its competing phases and elements may have used any of our builds. Put on one zero, their energies agreed within 0.13 meV per atom in nine of ten, but about one magnetic run in fifty ended in another state."}, "notes": ["A learned potential took the relaxation's first steps, and DFT finished it. No distortion of lower symmetry was looked for, except any that an order of spins or orbitals brings, so the crystal may be unstable against one.", "The values with spin–orbit coupling rest on a further run, with no atom moved. All the others leave it out. In our tests on six compounds, our DFT code and VASP differed by 0.01 eV per atom on average in the coupling's effect on the formation energy.", "The hull is built from a list of measured and predicted phases of these elements, in the same method. Most of those were relaxed by a learned potential and then loosely by DFT, which in a few left the potential's cell as it was.", "In our tests the cohesive energies of 22 transition metals missed by 0.4 eV per atom on average, and a compound carries its elements' errors in proportion.", "The states at the Fermi level are averaged over about 0.1 eV.", "The formation energy is relative to fcc Pt and diamond Ge."], "structure": {"cell": {"a": 6.429, "c": 15.79}, "sites": [["Pt", "12c", 0, 0, 0.161], ["Ge", "18e", 0.338, 0, 0.25]], "relaxed_in": "r²SCAN", "before_relaxation": {"source": "a calculated one from the Alexandria database", "space_group": "R-3c", "cell": {"a": 6.496, "c": 15.906}, "sites": [["Pt", "12c", 0, 0, 0.1609], ["Ge", "18e", 0.3385, 0, 0.25]]}}, "values": {"formation_energy_eV_per_atom": -0.311, "energy_above_hull_meV_per_atom": 97, "cohesive_energy_eV_per_atom": 4.91, "band_gap_eV": 0.0, "states_at_fermi_level_per_eV_per_atom": 0.26, "unenhanced_sommerfeld_coefficient_mJ_per_K2_per_mol_of_atoms": 0.61, "density_g_per_cm3": 10.72, "volume_Å3_per_atom": 18.84, "magnetic_order": "none", "formation_energy_with_spin_orbit_eV_per_atom": -0.299, "band_gap_with_spin_orbit_eV": 0.0, "states_at_fermi_level_with_spin_orbit_per_eV_per_atom": 0.23, "dimensions_of_bonding": 3, "is_polar": false, "nearest_neighbours_Å": {"Pt–Ge": 2.46}, "neighbours": {"Pt": "6 Ge (3 at 2.46 and 3 at 2.59 Å) and 1 Pt at 2.81 Å", "Ge": "4 Pt (2 at 2.46 and 2 at 2.59 Å)"}, "shortest_distances_of_other_pairs_Å": {"Ge–Ge": 3.38}, "lowest_mixture_of_other_formulas": [{"formula": "PtGe2", "space_group": "Pnnm", "share_of_atoms": 0.6, "formation_energy_eV_per_atom": -0.324, "structure_is_from": "the Materials Project"}, {"formula": "PtGe", "space_group": "Pnma", "share_of_atoms": 0.4, "formation_energy_eV_per_atom": -0.471, "structure_is_from": "the Materials Project"}], "energy_above_that_mixture_meV_per_atom": 72}, "notes_on_the_results": {"notes": ["The crystal lies 97 meV per atom above another structure of this formula, one from the Materials Project in space group Pnma. That structure has a formation energy of −0.408 eV per atom and 17.6 Å³ per atom, and is listed with 20 atoms in its primitive cell. On its own mesh of k-points, that structure's gap is zero in r²SCAN. The Materials Project or the COD lists a sample in that space group.", "No lower state came from starting with parallel spins.", "It has no gap, as the valence and conduction bands overlap, by at least 0.48 eV.", "With spin–orbit coupling it has no gap, as the valence and conduction bands overlap by at least 0.33 eV. Without it there is none, as they overlap by at least 0.48 eV. The two overlaps come from different k-points, so a change in them needn't all be the coupling's."]}, "run_times": {"relaxation_and_ground_state": ["The learned potential PET-MAD, first guess at the structure, which DFT may not use (10 atoms): 9 s on 4 vCPUs (Intel Xeon).", "Our DFT code, r²SCAN single point, 5 runs (10 atoms): from 12 s (6×6×6 k-mesh, light settings) to 25 s (8×8×8 k-mesh) on 4 vCPUs (Intel Xeon), summing to 93 s.", "Our DFT code, r²SCAN relaxation, 2 runs (10 atoms): 11 s (6×6×6 k-mesh, 5 steps) and 12 s (8×8×8 k-mesh, 4 steps) on 16 vCPUs (Intel Xeon).", "Our DFT code, r²SCAN single point with band energies, 2 runs (10 atoms, 6×6×6 k-mesh): 12 s (bands at 116 k-points) and 19 s (bands at 418 k-points) on 16 vCPUs (Intel Xeon).", "Our DFT code, r²SCAN single point with band energies, 2 runs (10 atoms, 6×6×6 k-mesh): 12 s (bands at 26 k-points) and 18 s (bands at 33 k-points) on 4 vCPUs (Intel Xeon).", "Our DFT code, r²SCAN single point with density of states (10 atoms, 98 k-points, 784-point k-mesh for the density of states): 20 s on 4 vCPUs (Intel Xeon).", "Our DFT code, r²SCAN+SOC single point with density of states (10 atoms, 98 k-points, 784-point k-mesh for the density of states): 23 s on 16 vCPUs (Intel Xeon).", "Our DFT code, r²SCAN+SOC single point with band energies (10 atoms, 98 k-points, bands at 11 k-points): 11 s on 16 vCPUs (Intel Xeon).", "Together these used 34 vCPU-minutes."]}}